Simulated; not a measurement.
{"formula": "BaGd2O4", "space_group": "Fd-3m", "property": "effective masses", "method": {"name": "r²SCAN without spin–orbit coupling or phonons, as the bare bands' conductivity masses, averaged over each edge's carriers at 300 K", "program": "The DFT code and BoltzTraP2 26.3.1", "known_error": "We have no test on magnets, whose masses depend strongly on the functional."}, "notes": ["The distance to the next band is the least at one k-point, among the states within 0.1 eV of the edge.", "The masses are averaged over magnetic domains.", "Spin–orbit coupling on its heavy atoms can change the masses markedly.", "The moments are held in their order, which a real crystal may have lost at 300 K. Another order, even of nearly the same energy, can halve or double a heavy mass.", "The remaining notes are on the crystal's structure and ground state.", "The gap in r²SCAN is typically 20 to 30% too narrow, by our tests.", "r²SCAN can choose the wrong magnetic order, or give one to a crystal that really has none."], "caution": "The crystal's structure or ground state is in some doubt; see the notes after the results.", "structure": {"origin_choice": 2, "cell": {"a": 10.088}, "sites": [["Ba", "8a", 0.125, 0.125, 0.125], ["Gd", "16d", 0.5, 0.5, 0.5], ["O", "32e", 0.2698, 0.2698, 0.2698]], "relaxed_in": "r²SCAN", "starting_structure": "a calculated one from the Open Quantum Materials Database"}, "values": {"electron_mass_mₑ": 0.49, "electron_density_of_states_mass_mₑ": 0.48, "effective_density_of_conduction_states_at_300_K_per_cm3": 8.2e+18, "conduction_bottom_at": "Γ", "distance_to_the_next_conduction_band_of_its_spin_eV": 0.47, "hole_mass_mₑ": 1.4, "hole_density_of_states_mass_mₑ": 1.5, "effective_density_of_valence_states_at_300_K_per_cm3": 4.6e+19, "valence_top_at": "X", "distance_to_the_next_valence_band_of_its_spin_eV": 0.3}, "ground_state": {"method": "r²SCAN", "program": "dft", "energy_above_hull_meV_per_atom": 28, "magnetic_order": "antiferromagnetic"}, "notes_on_the_results": {"notes": ["The remaining notes are on the crystal's structure and ground state.", "The crystal lies 28 meV per atom above another structure of this formula, one from the Materials Project in space group Pnma."]}, "run_times": {"this_property": ["r²SCAN single point with band energies, 6 runs (14 atoms, 6×6×6 k-mesh, spin-polarised): from 30 s (bands at 46 k-points) to 88 s (bands at 320 k-points) on 16 vCPUs, summing to 6.3 min.", "BoltzTraP2, band interpolation and Boltzmann transport (14 atoms, 10 bands, 527 irreducible k-points): 24 s on 4 vCPUs (AMD EPYC).", "Together these used 1.7 vCPU-hours."]}}